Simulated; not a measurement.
{"formula": "Co(CH4N2S)2(SCN)2", "space_group": "P-1", "property": "lattice thermal conductivity", "of": {"temperature_K": 300}, "method": {"name": "the phonons' Boltzmann equation with three-phonon, four-phonon and isotope scattering but none by spins, and wave-like tunnelling between branches, on forces from r²SCAN+rVV10", "program": "The DFT code, phono3py 4.13 and FourPhonon 1.3, with our own scripts for the force constants", "known_error": "In our tests near 300 K, some in PBEsol, crystals that were too anharmonic for this method or had imaginary modes came out at 0.3 to 4 times the measured value."}, "notes": ["The forces are those of the antiferromagnetic state that was calculated, at 0 K. Heat that the spins carry is left out, and so is their scattering of phonons. That scattering would lower the lattice's part, above all where the spins are disordered. In our test at 300 K, MnF₂, MnO and MnTe, and NiO and Fe₂O₃ with a U, came out at 0.7 to 1.4 times their measured conductivities, but Cr₂O₃ at 3.4 times.", "An element's sites are numbered in the order in which the structure lists them.", "Wavevectors q are in the reciprocal axes of the conventional cell.", "The remaining notes are on the crystal's structure and ground state.", "Without a U, the gap in r²SCAN+rVV10 of a compound with moments on an open d shell can be several times too narrow.", "r²SCAN+rVV10 can choose the wrong magnetic order, or give one to a crystal that really has none."], "caution": "Some of these results are doubtful; see the notes after them.", "values": {"conductivity_W_per_m_K": null}, "structure": {"cell": {"a": 3.785, "b": 7.47, "c": 10.063, "alpha": 92.1, "beta": 98.39, "gamma": 105.64}, "sites": [["Co", "1a", 0, 0, 0], ["C", "2i", 0.0587, 0.1799, 0.2902], ["C", "2i", 0.4744, 0.7036, 0.1946], ["N", "2i", 0.0954, 0.099, 0.1926], ["N", "2i", 0.4174, 0.4496, 0.7901], ["N", "2i", 0.4386, 0.8031, 0.3003], ["H", "2i", 0.3649, 0.4969, 0.6981], ["H", "2i", 0.3603, 0.9213, 0.2857], ["H", "2i", 0.4026, 0.5298, 0.8717], ["H", "2i", 0.5185, 0.7724, 0.3957], ["S", "2i", 0.0092, 0.2908, 0.424], ["S", "2i", 0.383, 0.7713, 0.0328]], "relaxed_in": "r²SCAN+rVV10", "starting_structure": "a measured one from the Crystallography Open Database"}, "ground_state": {"method": "r²SCAN+rVV10", "program": "dft", "energy_above_hull_meV_per_atom": 109, "magnetic_order": "antiferromagnetic"}, "notes_on_the_results": {"notes": ["The conductivity isn't settled, since the calculation gives its phonons a mean width of 23.7% of their frequencies, counting none as over 100%, which is too wide for the method, whose limit is 8%. That width may be the method's error, since the crystal has stiff bonds, with phonons up to 3546 cm⁻¹, and where such bonds swing, as in a molecular ion, this method can overstate four-phonon scattering. Without four-phonon scattering, whose calculated rates are unsure once they are so high, the mean width would be 3.1%. The fitted force constants give no imaginary phonon.", "Much of the heat would pass by tunnelling between modes, which this method overestimates in a crystal of weakly bound layers, chains or molecules. The solution itself came to 1.17 W/(m K), as a mean over directions. That and the figures below may be far off, and count as no values. In our tests, crystals that were too anharmonic mostly came out at 0.4 to 0.9 times their measured conductivities, but CuI at 4 times. The force constants were fitted to the forces in 70 randomly displaced supercells, with Born charges found by perturbation theory with PBEsol+U, on the crystal as relaxed in that, with a U of 3.32 eV on Co.", "By direction, the solution came to 0.90 W/(m K) along a, 1.32 along b and 1.51 along c, and its principal values are 0.54, 1.38 and 1.59. The lowest lies 24° from the normal to b and c. The lowest isn't settled, since much of it is tunnelling between modes, which this method overestimates across weakly bound layers or chains. The middle principal value, 1.38, may be too high, since 68% of it is tunnelling between modes, which this method overestimates across weakly bound chains or molecules.", "The heat capacity is 1.88 MJ/(m³ K). In displacements as large as classical thermal motion's, the cubic forces are 16% of the harmonic ones. The strongest bonds set that figure, which says little of a loosely held atom. Over all the modes, most of which carry little heat, the phonons' widths are on average 23.7% of their frequencies, and would be 3.1% without four-phonon scattering. Four-phonon collisions make 38% of the scattering of those that carry the heat.", "Half of the heat is carried by phonons below 38 cm⁻¹, and nine tenths below 96, in a spectrum that reaches 3546 and whose widest gap runs from 2126 to 3381. Half is carried by free paths of over 11 nm, in modes that hold 0.41% of the heat capacity. Half is carried by phonons that are faster than 2.4 km/s, and half by those that live longer than 4.0 ps. These medians follow whichever modes still carry the heat, so more scattering can raise them.", "By frequency, in steps of 20 cm⁻¹ from zero, the shares of the heat are 8, 51, 21, 6, 6, 3 and 2%, with 4% above 140. By branch, counted from the lowest at each wavevector, the first 6 carry 24, 31, 25, 4, 3 and 3%, and the other 63 together 10%.", "These are the 8 modes with the largest shares of the heat on this mesh of 275 wavevectors, each with its number of equivalent wavevectors, its frequency, speed and lifetime, and their joint share: branch 3 at q = (0, 0, 1/5), ×2, 34 cm⁻¹, 4.7 km/s, 6.3 ps, 5.0%; branch 3 at q = (0, 1/5, 0), ×2, 38 cm⁻¹, 4.2 km/s, 4.9 ps, 4.5%; branch 2 at q = (0, 0, 1/5), ×2, 22 cm⁻¹, 3.1 km/s, 11 ps, 4.0%; branch 2 at q = (1/11, −1/11, 0), ×2, 23 cm⁻¹, 3.0 km/s, 8.4 ps, 3.4%; branch 1 at q = (0, 0, 1/5), ×2, 14 cm⁻¹, 2.0 km/s, 23 ps, 3.4%; branch 3 at q = (1/11, −1/11, 0), ×2, 35 cm⁻¹, 4.2 km/s, 3.9 ps, 3.2%; branch 3 at q = (1/11, 6/55, 0), ×2, 40 cm⁻¹, 3.5 km/s, 4.7 ps, 2.7%; branch 3 at q = (−1/11, 1/11, 1/5), ×2, 48 cm⁻¹, 3.9 km/s, 4.4 ps, 2.7%. The modes nearest Γ also stand for the longer waves that the mesh misses, so their shares, and those of the lowest frequencies, depend on the mesh. The four-phonon rates are sampled at random, so the lifetime and share of a mode that is scattered mostly that way can be far off.", "It would be 39% higher without four-phonon scattering, the same with one isotope of each element, and the same by relaxation times, which treat every collision as resisting the flow. Tunnelling between modes gives 62% of it, or 0.73 W/(m K), which is left out of the shares of the heat above. Our own correction for the longest sound waves, which phono3py's mesh samples poorly, gives 8% of the conductivity. In grains of 100 nm, whose walls scatter every phonon, it is 1.12 W/(m K), or 96% as much. That includes 0.73 W/(m K) of tunnelling, which was calculated again with the walls' scattering added to the modes' widths. Of the heat in those grains, tunnelling aside, half is carried below 38 cm⁻¹ and nine tenths below 102, and the lowest three branches carry 77%. Tunnelling isn't calculated again for the mean values without four-phonon scattering and with one isotope of each element, but is held at 0.73 W/(m K).", "By the fitted force constants, the lowest optical mode at Γ is 61 cm⁻¹, with 64% of its kinetic energy on S (51% on S1 and 13% on S2) and 26% on Co; and the lowest mode of the waves that double the cell, at q = (0, 0, 1/2), is 27 cm⁻¹, with 33% of its kinetic energy on S (29% on S2), 29% on Co, 24% on N (10% on N1) and 12% on C. Under 40 cm⁻¹ the fit can be off by tens of cm⁻¹, and can hide a weak instability. A mode can be low because its atoms are heavy, so these shares needn't show which atom is held most loosely.", "At 300 K its phonons are strongly damped. Heat then also shifts their frequencies, which is left out, and can change the value by a third or more. The widths and the four-phonon share may be too high, and the conductivity too low, since the crystal has stiff bonds, with phonons up to 3546 cm⁻¹, and where such bonds swing, as in a molecular ion, this method can overstate four-phonon scattering. Hydrogen's zero-point motion is large, and its effect on the force constants is left out. In our test, r²SCAN gave LiH 1.5 times its measured conductivity, and NaH 3 times a pressed pellet's.", "A separate calculation of its harmonic spectrum, by frozen waves, found no imaginary mode at its own wavevectors."]}, "run_times": {"this_property": ["Drawing of randomly displaced supercells: 6 s on 4 vCPUs (AMD EPYC).", "r²SCAN+rVV10 single point, 74 runs (spin-polarised): from 30 s (138 atoms, 4 k-points) to 4.1 min (230 atoms, 9 k-points) on 16 vCPUs (AMD EPYC), summing to 1.7 h.", "PBEsol+U single point, 2 runs (46 atoms, 18 k-points, spin-polarised): 10 to 11 s each on 16 vCPUs (AMD EPYC).", "PBEsol+U search for the lowest filling of the orbitals (46 atoms, 8 k-points, spin-polarised, light settings): 32 s on 4 vCPUs (AMD EPYC).", "PBEsol+U relaxation, 2 runs (46 atoms, spin-polarised): 28 s (80 k-points, 2 steps) and 44 s (18 k-points, 12 steps) on 16 vCPUs (AMD EPYC).", "PBEsol+U single point with band energies, 3 runs (46 atoms, 80 k-points, spin-polarised): from 30 s (bands at 15 k-points) to 47 s (bands at 87 k-points) on 16 vCPUs (AMD EPYC), summing to 1.9 min.", "PBEsol+U DFPT permittivity and Born charges with their ground state (46 atoms, 32 k-points, further k-points of its own for the field's response, spin-polarised): 3.2 min on 16 vCPUs (AMD EPYC).", "phono3py and FourPhonon, phonon Boltzmann transport with three-phonon scattering and randomly sampled four-phonon processes, after a fit of force constants to given forces (23 atoms, 275 three-phonon q-points): 13 min on 16 vCPUs (AMD EPYC).", "Together these used 32 vCPU-hours."]}}